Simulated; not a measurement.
{"formula": "Sr3Cu2Ga7", "space_group": "R-3m", "property": "Bader charges", "method": {"name": "r²SCAN, with Bader's analysis of the density", "program": "our DFT code", "known_error": "In our tests on over 100 crystals, our DFT code's and VASP's mean charges of an element differed by 0.01 e in the median, and by about 0.3 e at most, in perchlorates, where our DFT code's match a calculation with all the electrons."}, "notes": ["Sites are numbered by element in the order of the structure's list, and are given only where an element's atoms differ by 0.05 e or more.", "A Bader charge is not an oxidation state: in a salt it's usually smaller, and in an alloy it also counts how the atoms share the space.", "Our own script averages the atoms' charges, and gives any maximum of the density on a bond between two like atoms of a non-metal or metalloid to those atoms.", "Electrons between the atoms, as in an electride, count as an atom's unless the density has a maximum there."], "values": {"mean_charges_e": {"Sr": 1.27, "Cu": -0.36, "Ga": -0.44}, "charges_of_unlike_sites_e": {"Sr1": 1.34, "Sr2": 1.24, "Ga1": -0.54, "Ga2": -0.43}, "mean_basin_volumes_Å3": {"Sr": 19.0, "Cu": 16.2, "Ga": 21.7}}, "structure": {"cell": {"a": 5.661, "c": 26.089}, "sites": [["Sr", "3a", 0, 0, 0], ["Sr", "6c", 0, 0, 0.1425], ["Cu", "6c", 0, 0, 0.3369], ["Ga", "3b", 0, 0, 0.5], ["Ga", "18h", 0.1625, 0.8375, 0.2575]], "relaxed_in": "r²SCAN", "starting_structure": "a calculated one from the Alexandria database"}, "ground_state": {"method": "r²SCAN", "program": "our DFT code", "energy_above_hull_meV_per_atom": 109, "magnetic_order": "none"}, "run_times": {"this_property": ["Our DFT code, r²SCAN single point with Bader charges (12 atoms, 392 k-points): 24 s on 4 vCPUs (AMD EPYC)."]}}